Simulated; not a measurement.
{"property": "capture of carriers at a defect's level", "host": "3C-SiC", "formula": "SiC", "space_group": "F-43m", "defect": "an interstitial N", "symbol": "N_i", "level": "(+1/0)", "series": ["Capture at the levels of N_i in 3C-SiC", "Capture at the (+1/0) level of N_i in 3C-SiC, alone and with a neighbouring defect", "Capture at the (+1/0) level of interstitials in 3C-SiC", "Capture at the (+1/0) level of interstitial N, in several hosts"], "method": "Every value is calculated by DFT, and not measured, in our plane-wave PAW DFT code. Each is under its method's name: the screened hybrid HSE06; DD-r²SCAN, which is r²SCAN with a share of 1/ε∞ = 0.153 of unscreened exact exchange; the middle-range hybrid HISS; or plain r²SCAN, whose gap is too narrow. The cell has 216 sites, on r²SCAN's lattice, with a shifted 2×2×2 k-mesh and smooth cutoffs centred on 480 eV (HSE06 and HISS) and 510 eV (DD-r²SCAN and r²SCAN). Each charge's start came from a search of many sites, shapes and spins in r²SCAN and HSE06. HSE06 relaxed those starts. To find two states that a downhill path joins, one charge's structure is then given the other charge and relaxed. Each method relaxed both states at those spins, and followed each along the line through the minima, with closed shells kept unpolarised. Lower electronic states were searched for at both minima's structures, and not at the other points. The points take a looser SCF tolerance than the default, which moved a test's energy by under 0.2 meV. Where the carrier leaves its orbital on the defect, the difference of the two curves is extended as a straight line. Levels have Kumagai and Oba's correction (Phys. Rev. B 89, 195205), and count from that method's own band edges. The ions beyond the cell are added, as a second vibration that a point charge displaces, to the relaxation energies, Huang–Rhys factors, light, barriers and cross-sections. Cross-sections follow Alkauskas, Yan and Van de Walle (Phys. Rev. B 90, 075202), on each method's anharmonic curves. All take HSE06's electron–phonon coupling with the bands within 26 meV of the edge, uncorrected for the cell's charge, and a point charge's Sommerfeld factor at HSE06's harmonic mean mass. That analysis is by our own code. There is no spin–orbit coupling, dispersion term, vibrational entropy or narrowing of the gap by vibrations.", "lab_check": {"result": "This kind missed most of the marks that were set before it was compared with measurements. Only its levels passed. The figures are HSE06's, mostly for Si, Ge and GaN, and no gate oxide or silicon nitride was checked.", "levels": "Passed in HSE06 and DD-r²SCAN, and missed in the other two. 55 of 57 were found, and missed by 0.13 eV on average (10% of the gap), and by up to 0.67. DD-r²SCAN's missed by 0.13, HISS's by 0.18 and r²SCAN's by 0.28. Differences within a host missed by 0.14 eV, which is 90% of their mean size, though those over 0.2 eV had the right sign in 93% of pairs. The only three in oxides (Ga₂O₃ and ZnO) were all about 0.4 eV too shallow (34 to 71% of their depth). HSE06's gaps of GaN and AlN are 8% too narrow, and the other hybrids' 5 to 16% too wide. Oxides' gaps may be further off.", "relaxation_energies": "Missed. 20 were too large by 0.17 eV on average (53% of the measured mean), as an offset and not a factor, and the other hybrids' were larger still. In GaN about 0.07 eV of that comes from how the measured ones are defined. Changes within a host were good to 28%, and those over 0.1 eV had the right sign in 96% of pairs. Ten phonon energies were 37% too low, largely as they leave out the ions beyond the cell.", "light": "Missed. All 16 energies were too low, by 0.45 eV on average (17%; DD-r²SCAN's missed by 12% and HISS's by 11%) and by up to 1.3 in ZnO, though changes over 0.2 eV within a host all had the right sign. Ten widths in GaN were within 11% on average, but their order was unreliable.", "cross_sections": "Missed badly. 30 of 44 got a value. The 16 that release under three times their relaxation energy were off by a median factor of 10, and by up to 10⁵. The other 14 were off by a median factor of about 6,000, and by up to 10¹⁰ or more, nearly all too low, as were all 7 at attractive centres.", "barriers": "Missed. The cross-sections' own had a value for only 11, which missed by 0.02 eV on average, or as much as their size. Of the 16 classical barriers on the curves, 8 were under 0.1 eV, and the rest were 0.12 to 2.3 eV. So a high barrier or a small cross-section here doesn't show that the real capture is slow."}, "known_error": "A random sample, of 69 levels of 25 defects, was repeated in HSE06 in a cell about twice as large, at one k-point. In gaps over 2 eV the levels moved by 0.3% of the gap on average, the relaxation energies by 1.5% of their mean and the barriers by 5% of theirs. In narrower gaps those were 1.3%, 7% and 27%, the last mostly in a few cases. Cross-sections typically moved under twofold, but at worst by over 10⁵ (in Ge). By the later, fuller set of those repeats, about one in nine distances between the minima, and one in seven Huang–Rhys factors, moved by 10% or more. Searching 26 crossings in all coordinates changed their barriers by about 20% of their mean, and lowered 5 by over 0.1 eV. In a small cell, VASP's HSE06 repeated 172 sums of the two relaxation energies to 0.3% of their mean in the wider gaps, and to 0.5% in the narrower. In one more it ended in another electronic state, and was 55% higher. A barrier that rests on an extended curve is rough. Searching 47 defects again, with three times the random moves, found a state that was over 0.1 eV lower at 5 of their 154 stable charges (3%), all in oxides.", "definitions": "Q is the mass-weighted distance along the straight line from the higher charge's minimum (x = 0) to the lower's (x = 1). A charge's relaxation energy is its energy at the other's structure above its own minimum. Its phonon energy is from the cell's curvature along Q about that minimum, and its Huang–Rhys factor counts the phonons in its relaxation. A barrier on the curves is the least classical energy at which the two states meet, with the carrier at its band's edge. Tunnelling or a crossing off the line can make a real activation energy far lower, and a repulsive centre's field adds to it. Marcus's is (released − λ)²/4λ, for the mean relaxation energy λ, where the two are within twofold. A capture is inverted if it releases more than the final charge's relaxation energy. Light's energies are vertical ones, between the level and that band's edge. They're given where they lie in the gap and both charges keep the carrier on the defect, and don't show that it glows. A width is at half height, for a Gaussian. It takes one vibration along the line for all those in the cell, and so is narrower than they would give wherever soft and stiff ones both take part. A cross-section is for direct capture by many phonons alone, into one final structure, and is the coefficient over √(3kT/m), with the density-of-states mass. It leaves out capture through excited or hydrogen-like states, other vibrations, Auger capture and light, so a real one can be far larger. The carrier is taken to be in its band, though many oxides trap holes by themselves. A host's atom between the sites, with an empty site beside it, has sometimes just swung aside by about 1 Å, with its bonds whole. A small v is a vacancy.", "notes_with_values_in_HSE06_unless_they_name_another_method": ["Some of these results are doubtful; see the notes after them."], "band_gap_eV": {"HSE06": 2.23, "DD-r²SCAN": 2.6, "HISS": 2.75, "r²SCAN": 1.72}, "level_above_valence_band_eV": {"HSE06": 1.11, "DD-r²SCAN": 1.14, "HISS": 1.28, "r²SCAN": 0.71}, "distance_between_the_minima_u½Å": {"HSE06": 0.88, "DD-r²SCAN": 0.72, "HISS": 0.66, "r²SCAN": 0.8}, "longest_move_of_an_atom_Å": {"HSE06": 0.07, "DD-r²SCAN": 0.07, "HISS": 0.07, "r²SCAN": 0.07}, "part_of_each_relaxation_energy_from_ions_beyond_the_cell_eV": 0.08, "states": [{"charge": 1, "net_spin_μB": 0, "structure_in_HSE06": "One N lies 0.69 Å from a 4-fold site of C, with 1 C at 1.32 Å and 2 Si at 1.75 Å. Of the host's other atoms, these have drawn apart: Si–C from 1.89 to 2.54 Å and C–Si from 1.89 to 2.54 Å.", "relaxation_energy_eV": {"HSE06": 0.43, "DD-r²SCAN": 0.43, "HISS": 0.49, "r²SCAN": 0.37}, "phonon_energy_meV": {"HSE06": 63, "DD-r²SCAN": 76, "HISS": 90, "r²SCAN": 63}, "Huang_Rhys_factor": {"HSE06": 6.2, "DD-r²SCAN": 5.3, "HISS": 5.3, "r²SCAN": 5.2}}, {"charge": 0, "net_spin_μB": 1, "structure_in_HSE06": "One N lies 0.76 Å from a 4-fold site of C, with 1 C at 1.38 Å and 2 Si at 1.70 Å. Of the host's other atoms, these have drawn apart: Si–C from 1.89 to 2.51 Å and C–Si from 1.89 to 2.51 Å.", "relaxation_energy_eV": {"HSE06": 0.5, "DD-r²SCAN": 0.48, "HISS": 0.52, "r²SCAN": 0.43}, "phonon_energy_meV": {"HSE06": 69, "DD-r²SCAN": 81, "HISS": 93, "r²SCAN": 69}, "Huang_Rhys_factor": {"HSE06": 6.9, "DD-r²SCAN": 5.6, "HISS": 5.4, "r²SCAN": 5.8}}], "electron_capture": {"reaction": "N_i(+1) + e⁻ → N_i(0)", "centre": "attractive", "energy_released_eV": {"HSE06": 1.11, "DD-r²SCAN": 1.46, "HISS": 1.47, "r²SCAN": 1.01}, "Marcus's_barrier_eV": {"HSE06": 0.22, "DD-r²SCAN": 0.55, "HISS": 0.46, "r²SCAN": 0.23}, "emitted_light_eV": {"HSE06": 0.61, "DD-r²SCAN": 0.98, "HISS": 0.95, "r²SCAN": 0.58}, "its_width_at_0_K_eV": {"HSE06": 0.47, "DD-r²SCAN": 0.49, "HISS": 0.53, "r²SCAN": 0.44}, "absorbed_light_that_frees_the_carrier_eV": {"HSE06": 1.54, "DD-r²SCAN": 1.89, "HISS": 1.96, "r²SCAN": 1.38}, "doubts_on_the_cross_section": "The coupling along the line is very weak, as it is where symmetry forbids it, so other vibrations, or a band just past the edge, may carry the capture. An attractive centre often captures much faster through its hydrogen-like states.", "direct_multiphonon_cross_section_at_300_K_cm²": {"HSE06": 2.4e-21, "DD-r²SCAN": 4.9e-23, "HISS": 1.2e-22, "r²SCAN": 2.1e-21}, "its_range_among_the_hybrids_in_decades": 1.7, "in_HSE06": {"coupling_eV_per_u½Å": 0.0001, "coupling_taken_at": "N_i(0)", "Sommerfeld_factor_at_300_K": 8.8, "coefficient_at_300_K_cm³_per_s": 5e-14, "cross_section_cm²": {"150 K": 3.7e-21, "450 K": 2.3e-21}, "its_activation_energy_near_300_K_eV": -0.01}}, "hole_capture": {"reaction": "N_i(0) + h⁺ → N_i(+1)", "centre": "neutral", "energy_released_eV": {"HSE06": 1.11, "DD-r²SCAN": 1.14, "HISS": 1.28, "r²SCAN": 0.71}, "Marcus's_barrier_eV": {"HSE06": 0.22, "DD-r²SCAN": 0.26, "HISS": 0.3, "r²SCAN": 0.06}, "emitted_light_eV": {"HSE06": 0.68, "DD-r²SCAN": 0.71, "HISS": 0.79, "r²SCAN": 0.34}, "its_width_at_0_K_eV": {"HSE06": 0.4, "DD-r²SCAN": 0.43, "HISS": 0.5}, "absorbed_light_that_frees_the_carrier_eV": {"HSE06": 1.62, "DD-r²SCAN": 1.62, "HISS": 1.8, "r²SCAN": 1.15}, "direct_multiphonon_cross_section_at_300_K_cm²": {"HSE06": 2.7e-17, "DD-r²SCAN": 2.8e-17, "HISS": 2.6e-17, "r²SCAN": 7e-16}, "its_range_among_the_hybrids_in_decades": 0.0, "in_HSE06": {"coupling_eV_per_u½Å": 0.028, "coupling_taken_at": "N_i(+1)", "Sommerfeld_factor_at_300_K": 1.0, "coefficient_at_300_K_cm³_per_s": 2.4e-10, "cross_section_cm²": {"150 K": 3e-17, "450 K": 3.3e-17}, "its_activation_energy_near_300_K_eV": 0.01}}, "agreement_between_methods": {"the_level_lies": {"in the gap's upper half": "HSE06", "in the gap's lower half": "DD-r²SCAN, HISS and r²SCAN"}, "the_lower_barrier_on_the_curves_is": {"the electron's": "HSE06", "the hole's": "DD-r²SCAN and r²SCAN", "neither, within 0.05 eV or both too high": "HISS"}, "the_electron's_capture_is": {"inverted": "HSE06, DD-r²SCAN, HISS and r²SCAN"}, "the_hole's_capture_is": {"inverted": "HSE06, DD-r²SCAN, HISS and r²SCAN"}, "range_of_λ_among_the_hybrids_as_percent_of_its_mean": 11}, "atoms_in_HSE06": {"orbital_that_takes_the_carrier": "By Löwdin's projections at x = 0.5 and one k-point, which can make like atoms differ, it has 62% on C1 (mostly p) and 8% on N1 (mostly p), and 3% on the half of the atoms that is furthest from the defect.", "bonds_and_near_distances_that_change_most_Å_from_+1_to_0": ["C1–N1 1.317 → 1.381", "Si2–N1 1.755 → 1.696", "Si1–N1 1.755 → 1.697", "C1–Si3 1.836 → 1.788", "C1–Si4 1.836 → 1.788", "Si5–C2 1.883 → 1.852"], "columns": "atom | place at x = 0, in Å from the defect's middle | move to x = 1, in Å | moments at x = 0 and 1, in μB | Bader charges likewise", "nearest_atoms": ["N1 | 0.00 0.00 0.00 | 0.00 0.07 0.00 | 0.00 0.10 | -1.98 -2.04", "C1 | 0.00 -1.32 0.00 | 0.00 0.01 0.00 | 0.00 0.51 | -0.61 -1.11", "Si1 | 1.18 0.62 -1.14 | -0.05 0.00 0.00 | 0.00 0.03 | 2.94 2.96", "Si2 | -1.18 0.62 1.14 | 0.05 0.00 0.00 | 0.00 0.03 | 2.93 2.96", "Si3 | 1.23 -2.01 1.17 | -0.07 0.01 0.00 | 0.00 0.05 | 2.87 2.88", "Si4 | -1.24 -2.01 -1.17 | 0.07 0.01 0.00 | 0.00 0.05 | 2.87 2.88", "C2 | 0.01 -2.93 -2.21 | -0.01 -0.03 -0.04 | 0.00 0.02 | -2.81 -2.86", "Si5 | -1.10 -4.00 -3.30 | 0.00 -0.01 -0.01 | 0.00 0.01 | 2.86 2.87"]}, "curves_in_HSE06": {"columns": "x | Q in u½Å | the cell's energy in eV above its own minimum, of N_i(+1) | of N_i(0). Brackets mark a point that the curve leaves out, as one charge's electrons are changing their state there or before it, and a dash one that wasn't obtained.", "points": ["-2.55 | -2.24 | 2.605 | –", "-1.89 | -1.66 | 1.406 | –", "-1.26 | -1.10 | 0.608 | (1.885)", "-0.62 | -0.55 | 0.146 | 1.100", "0.00 | 0.00 | 0.000 | 0.424", "0.25 | 0.22 | 0.023 | 0.240", "0.50 | 0.44 | 0.089 | 0.107", "0.75 | 0.66 | 0.199 | 0.027", "1.00 | 0.88 | 0.350 | 0.000", "1.57 | 1.38 | 0.848 | 0.142", "2.17 | 1.90 | 1.605 | 0.603", "2.78 | 2.44 | 2.625 | 1.402", "3.42 | 3.00 | 3.975 | 2.600"]}, "host_crystal": {"primitive_cell_Å": ["2.1783 -2.1783 0.0000", "-2.1783 0.0000 -2.1783", "2.1783 2.1783 0.0000"], "supercell_matrix": [[-3, 0, 3], [-3, 0, -3], [-3, -6, -3]], "nearest_image_Å": 13.1, "means_over_directions_in_r²SCAN": {"optical_permittivity": 6.55, "static_permittivity": 9.86, "mean_longitudinal_optical_phonon_meV": 121}, "masses_of_one_band_and_valley_in_HSE06": {"electron": {"density_of_states": 0.32, "harmonic_mean": 0.28}, "hole": {"density_of_states": 1.7, "harmonic_mean": 0.46}}}, "notes_on_the_results": {"notes_with_values_in_HSE06_unless_they_name_another_method": ["In the search for starts N_i(+1) had another spin within 0.1 eV, so its spin is undecided.", "At its own structure N_i(+1) has a lower electronic state than the one whose values are given: by 0.03 eV in DD-r²SCAN (net spin 0 μB) and 0.02 eV in r²SCAN (net spin 0 μB)."]}, "run_times": ["HSE06 relaxation and search for lower electronic states in our DFT code, 3 runs (217 atoms): 40 to 67 s each on one H100.", "HSE06 in our DFT code: both charges' relaxations, the points of both curves, and the searches for lower electronic states (217 atoms): 493 s on one H100.", "HSE06 relaxation of the perfect supercell, and band edges in the primitive cell, in our DFT code (216 atoms): 25 s on one H100.", "HSE06 electron–phonon couplings with the band edges in our DFT code (217 atoms): 199 s on one H100.", "DD-r²SCAN in our DFT code: both charges' relaxations, the points of both curves, and the searches for lower electronic states (217 atoms): 848 s on one H100.", "DD-r²SCAN relaxation of the perfect supercell, and band edges in the primitive cell, in our DFT code (216 atoms): 21 s on one H100.", "HISS in our DFT code: both charges' relaxations, the points of both curves, and the searches for lower electronic states (217 atoms): 539 s on one H100.", "HISS relaxation of the perfect supercell, and band edges in the primitive cell, in our DFT code (216 atoms): 33 s on one H100.", "r²SCAN in our DFT code: both charges' relaxations, the points of both curves, and the searches for lower electronic states (217 atoms): 3,376 s on 32 vCPUs (AMD EPYC 9755).", "r²SCAN relaxation of the perfect supercell, and band edges in the primitive cell, in our DFT code (216 atoms): 54 s on 32 vCPUs (AMD EPYC 9755)."]}